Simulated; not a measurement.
{"formula": "SrAg2SiF8", "space_group": "P2/m", "property": "lattice thermal conductivity", "of": {"temperature_K": 600}, "method": {"name": "the phonons' Boltzmann equation by relaxation times, with three-phonon and isotope scattering, and wave-like tunnelling between branches, on forces from r²SCAN", "program": "The DFT code and phono3py 4.13, with our own scripts for the force constants", "known_error": "In our tests near 300 K, some in PBEsol, crystals that were too anharmonic for this method or had imaginary modes came out at 0.3 to 4 times the measured value."}, "notes": ["The crystal is taken as perfectly ordered, and any mixing of its elements on one kind of site, as in a solid solution, would usually lower the conductivity, and greatly if their masses differ widely.", "An element's sites are numbered in the order in which the structure lists them.", "Wavevectors q are in the reciprocal axes of the conventional cell.", "The remaining notes are on the crystal's structure and ground state.", "r²SCAN puts Cu's and Ag's filled d levels too high, so such a compound's gap is typically 1 to 2 eV too narrow, and can close."], "caution": "Some of these results are doubtful; see the notes after them.", "values": {"conductivity_W_per_m_K": null}, "structure": {"cell": {"a": 4.364, "b": 7.034, "c": 5.58, "beta": 95.2}, "sites": [["Ag", "2i", 0, 0.2665, 0], ["Sr", "1g", 0.5, 0, 0.5], ["Si", "1h", 0.5, 0.5, 0.5], ["F", "2m", 0.0046, 0, 0.2576], ["F", "2n", 0.1741, 0.5, 0.3167], ["F", "4o", 0.3669, 0.3245, 0.6744]], "relaxed_in": "r²SCAN", "starting_structure": "a calculated one from the Alexandria database"}, "ground_state": {"method": "r²SCAN", "program": "dft", "energy_above_hull_meV_per_atom": 80, "magnetic_order": "none"}, "notes_on_the_results": {"notes": ["The conductivity isn't settled, since the fitted force constants give imaginary phonons, among them one of 6i cm⁻¹ at q = (1/2, 1/2, 1/2) (in the Brillouin zone of P2/m), with 59% of its kinetic energy on Ag and 39% on F (19% on F3 and 19% on F2), which may be the fit's error or a real instability.", "With the imaginary modes simply left out, phono3py gives 0.70 W/(m K) at 600 K, as a mean over directions, with principal values from 0.64 to 0.78. That is by relaxation times and tunnelling, and without four-phonon scattering. It may be far off, and counts as no value. In our test in DFT, five real crystals with modes of up to 110i cm⁻¹ came out at 0.3 to 1.9 times their measured conductivities.", "Its harmonic spectrum, by frozen waves, leaves it unsettled whether any mode is imaginary. The lowest came out at 12i cm⁻¹ at q = (1/2, 0, 1/2)."]}, "run_times": {"this_property": ["Drawing of randomly displaced supercells: 2 s on 4 vCPUs (AMD EPYC).", "r²SCAN single point, 74 runs: from 12 s (36 atoms, 6 k-points) to 54 s (48 atoms, 2×2×2 k-mesh) on 4 vCPUs (Intel Xeon), summing to 33 min.", "r²SCAN single point, 48 runs: from 7 s (60 atoms, 6 k-points) to 24 s (60 atoms, 2×2×2 k-mesh) on 16 vCPUs, summing to 9.9 min.", "r²SCAN DFPT permittivity and Born charges with their ground state (12 atoms, 90 k-points, further k-points of its own for the field's response): 27 s on 16 vCPUs (Intel Xeon).", "phono3py, harmonic phonons, after a fit of force constants to given forces (12 atoms, 693 q-points): 54 s on 16 vCPUs (AMD EPYC).", "phono3py, phonon Boltzmann transport by relaxation times with three-phonon scattering, after a fit of force constants to given forces (12 atoms, 693 q-points): 3.1 min on 16 vCPUs (AMD EPYC).", "Together these used 6.0 vCPU-hours."]}}